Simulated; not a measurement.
{"formula": "CsAsSe2", "space_group": "Pbca", "property": "point defect", "of": {"defect": "interstitial Cs"}, "method": {"name": "DD-RSH-CAM supercell at one k-point, with the atoms held where r²SCAN+rVV10 left them after a search in PBEsol, and corrected for its size", "program": "VASP 6.6.1, with our DFT code for the band gap and the permittivities, and pydefect 0.10.1 for the correction"}, "notes": ["Charges from +1 to −1 were calculated, in a supercell of 64 atoms whose images lie 11.8 Å apart. There, at one mean-value k-point, away from Γ, VASP relaxed seven defect structures with PBEsol, and then, with r²SCAN+rVV10, the best at each charge that the defect held. A relaxation stops, often at its first step in the second functional, once it is predicted to gain under 4 meV more in the first or 8 meV in the second, and that gain is counted. One that runs out of steps may have up to 50 meV left. The size correction (after Kumagai and Oba) uses a static permittivity of 6.9 to 9.1 by axis.", "Only its likeliest places were calculated, so a lower one may have been missed. Only the nearest neighbours are listed, so longer bonds may be left out.", "The remaining notes are on the crystal's structure and ground state.", "A real form can lie above another if it is made at high pressure or temperature. DFT can also misrank two forms, as r²SCAN puts rutile above anatase, and hcp Co above bcc.", "The gap in r²SCAN+rVV10 is typically 20 to 30% too narrow, by our tests."], "caution": "Some of these results are doubtful; see the notes after them.", "values": {"host_band_gap_eV": 2.51, "stable_charges": [1, 0], "further_charges_may_be_stable": true, "transition_levels": [{"charges": "+1/0", "above_valence_band_eV": 1.76, "below_conduction_band_eV": 0.74}]}, "structure": {"cell": {"a": 6.806, "b": 9.651, "c": 16.533}, "sites": [["Cs", "8c", 0.1352, 0.1953, 0.0767], ["As", "8c", 0.2379, 0.0294, 0.2847], ["Se", "8c", 0.0155, 0.6323, 0.7153], ["Se", "8c", 0.1353, 0.029, 0.4184]], "relaxed_in": "r²SCAN+rVV10", "starting_structure": "a measured one from the Crystallography Open Database"}, "ground_state": {"method": "r²SCAN+rVV10", "program": "our DFT code", "energy_above_hull_meV_per_atom": 7, "magnetic_order": "none"}, "notes_on_the_results": {"notes": ["VASP then ran DD-RSH-CAM on three of the defect's structures and on the perfect cell, with the atoms held. Those are the states that were stable in r²SCAN or might become so, and the hybrid hasn't tested any other charge. The valence-band top is the perfect cell's highest level, moved by r²SCAN's step from its k-point to the true top, and the gap of 2.5 eV is DD-RSH-CAM's by our DFT code. DD-RSH-CAM's share of exact exchange falls from 100% at short range to 18% at long range, which is the inverse of the crystal's electronic permittivity, and is half way between at 0.4 Å.", "The study in r²SCAN has these doubts. A charge more negative than 0 would be unusual for this defect, and isn't counted. Whether a charge more negative than 0 is stable isn't known, since that turns on an energy that this method can't give. The hybrid ran only on its structures, so a level beside a charge of −1 isn't settled here either.", "As the Fermi level rises through the gap, the defect's charge seems to go from +1 to 0, then −1. (+1/0) lies 1.76 eV above the valence-band top and 0.74 eV below the conduction-band bottom. (0/−1) isn't settled, and came out 2.05 eV above the valence-band top and 0.45 eV below the conduction-band bottom.", "Counting from the valence-band top, the study from r²SCAN+rVV10's energies, in HSE06's gap of 2.0 eV, has (+1/0) at 1.13 eV; (0/−1) at 1.51 eV. That puts (+1/0) 0.87 eV and (0/−1) 0.50 eV below HSE06's conduction-band bottom. Not all of that study's levels are settled.", "At a charge of +1, it has 5 Se at 3.21 to 3.76 Å, 2 Cs at 3.46 to 3.60 Å and 1 As at 3.70 Å, and one Se atom has moved 1.5 Å away from it. At a charge of 0, with one unpaired electron and 56% of the atoms' spin on one As, it has 6 Se at 3.17 to 3.66 Å, 2 Cs at 3.45 to 3.61 Å and 2 As at 3.61 to 3.81 Å, and one Cs atom has moved 1.4 Å away from it. At a charge of −1, it has 5 Se at 3.24 to 3.56 Å, 3 Cs at 3.44 to 3.85 Å and 2 As at 3.64 to 3.77 Å, and one Cs atom has moved 1.3 Å away from it.", "At a charge of −1 the defect has more electrons than its kind usually holds. The extra electrons may be trapped on the host's atoms beside it, and no run shows whether they would be lower if trapped far away.", "The remaining notes are on the crystal's structure and ground state.", "The crystal lies 7 meV per atom above another structure of this formula, a measured one (COD 2208447) in space group P2_1/c."], "on_the_method": {"known_error": "This sort of defect wasn't checked systematically, but donors' levels deeper than 0.1 eV were 0.4 eV from measured ones on average, and anion vacancies' 0.2 eV."}}, "run_times": {"this_property": ["Our DFT code, r²SCAN DFPT permittivity and Born charges with their ground state (32 atoms, 18 k-points, further k-points of its own for the field's response): 3.6 min on 16 vCPUs (Intel Xeon).", "Our DFT code, RPA@r²SCAN dielectric matrix at one q-point with its ground state (32 atoms, 2 k-points, 4,530 empty bands, 100 eV screening cutoff): 10 min on 16 vCPUs (Intel Xeon).", "Our DFT code, DD-RSH-CAM single point (32 atoms, 6 k-points): 2.4 min on 32 vCPUs (AMD EPYC).", "Our DFT code, DD-RSH-CAM's screened stand-in single point with band energies (32 atoms, 6 k-points, bands at 2 k-points): 7.8 min on 32 vCPUs (Intel Xeon).", "Our DFT code, r²SCAN single point (32 atoms, 12 k-points): 24 s on 4 vCPUs (AMD EPYC).", "Our DFT code, r²SCAN single point (32 atoms, 40 k-points): 21 s on 16 vCPUs (AMD EPYC).", "Our DFT code, r²SCAN single point with band energies, 3 runs (32 atoms): from 23 s (12 k-points, bands at 18 k-points) to 31 s (12 k-points, bands at 39 k-points) on 16 vCPUs, summing to 80 s.", "Our DFT code, HSE06 single point with band energies (32 atoms, 6 k-points, bands at 2 k-points): 4.2 min on 32 vCPUs (Intel Xeon).", "Our DFT code, r²SCAN DFPT Γ-point phonons, permittivity and Born charges with their ground state (32 atoms, 18 k-points, further k-points of its own for the field's response): 8.1 min on 16 vCPUs (Intel Xeon).", "pydefect, finite-size charge corrections, 9 runs: 2 to 4 s each on 4 vCPUs (AMD EPYC), summing to 26 s.", "Its runs, timed or not, include those on the perfect crystal, and the semilocal search for the defect's structures."]}}